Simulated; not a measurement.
{"material": "IrSn on AlGaN₂(000-1)", "family": "contacts to nitride semiconductors", "design": {"semiconductor": "AlGaN2", "face": "(000-1)", "contact": "IrSn"}, "name": "IrSn on AlGaN₂(000-1)", "semiconductor": "AlGaN2", "semiconductor_face": "(000-1)", "contact": "IrSn", "contact_structure": "relaxed from COD 1522618", "contact_space_group": "P6_3/mmc", "spin": "none, so any magnetic order is left out", "terminating_element": null, "segregated_element": null, "method": "Periodic cells of alternating semiconductor and contact, each with two interfaces and its own orientation of the contact, which takes the strain. The learned potential PET-MAD chose each cell's endings and arrangement. Our DFT code then relaxed all but the semiconductor's middle in r²SCAN (PAW, 480 eV). A barrier joins r²SCAN's Fermi level to the bulk's HSE06 band edges through the electrostatic potential in that middle, with spin–orbit coupling in the valence edge. It is the named face's, and the interface energy is the mean of that face's and the opposite one's. The interface energy is against the bulk semiconductor and the strained contact, whose strain energy is the learned potential's, at the chemical potentials given, which are in the middle of any range that is left free, and against the pure element for any added atoms. That with no reservoir has each cell at the potentials that favour it least, of those that the two crystals allow with the difference between the two mixed elements held as given. A relaxation has settled once its forces are under 0.12 eV/Å and the next step promises under 0.03 eV, or once they are under 0.35 eV/Å and two steps have gained under 0.03 eV.", "check_against_measurements": {"summary": "This method failed its comparison with measurements on such contacts. Against published electron barriers of 13 contacts on GaN and AlN, it was 1.16 eV off (root mean square), though studies of n-type and p-type layers differ by more than that among themselves. Within one study, the difference between two contacts was 1.00 eV off, which is worse than the 0.42 eV of predicting none. AlGaN₂, BN, most compounds and interface energies are unchecked. That comparison came before the search was made to favour stoichiometric faces, and a rerun of most of its cases was still worse than predicting none. The calculated gaps of GaN and AlN are 3.15 and 5.61 eV, against a measured 3.43 (Liu et al., MRS Proceedings) and 6.02 (Physical Review B 82, 075208, 2010). So these values are this method's, and aren't known to be a real contact's.", "properties": {}}, "notes": ["across this face the ordered alloy is a stack of pure planes, and each face is tried with only three of its four endings, so which parent compound's layer the contact meets, and a surplus of up to a plane, needn't be a preference", "on this polar face the barrier is rough, as the potential's slope in the semiconductor's middle is followed in a straight line to the face", "every interface is clean and at 0 K; the search lets the outer 3 to 4 Å of each crystal mix, which for a reactive metal can take up most or all of the contact, as that may be only 11 Å thick", "the search is short and can miss the lowest arrangement, and the barriers have no image lowering or band bending", "the k-mesh is shifted to leave out the zone's centre, so states at a band's very edge aren't sampled; a negative barrier means that the Fermi level lies in the band, and its size is rough", "VASP supplied the band edges' small steps from the k-mesh to the true extrema, and the spin–orbit shift", "the two mixed elements' chemical potentials differ as the energies of formation of AlN and GaN do, or as nearly as the contact allows", "in choosing the cells, any more or less N than a stoichiometric face has was priced at whichever end of the semiconductor's range of chemical potentials favours it least", "AlGaN₂ is an ordered crystal, which stands for the alloy with equal parts", "the search could add or remove outer atoms, so the element that meets the contact needn't be the one that usually ends this face"], "electron_barrier_eV": 2.0, "hole_barrier_eV": 2.18, "hse06_band_gap_eV": 4.18, "interface_energy_J_per_m2": 2.0, "interface_energy_with_no_reservoir_J_per_m2": 2.16, "values_are": "means over the cells", "cells_without_a_result": 0, "barrier_standard_error_eV": 0.52, "barrier_standard_error_is": "from these cells' scatter", "chemical_potentials_against_the_elements_eV": {"Al": -2.6, "Ga": -0.65, "N": -0.65, "Ir": -0.32, "Sn": -0.32}, "cells": [{"contact_face": "(10-10)", "contact_strains_percent": [5.1, -3.3], "area_angstrom2": 68.5, "formula": "Al40Ga32Ir24N72Sn27", "electron_barrier_eV": 2.52, "hole_barrier_eV": 1.67, "interface_energy_J_per_m2": 2.05, "rough_electron_barrier_at_the_opposite_face_eV": 1.5, "k_mesh": [6, 2, 1], "largest_force_eV_per_angstrom": 0.02, "relaxation_settled": true, "thickest_mixed_layer_angstrom": 0.0, "contact_atoms": 51, "contact_atoms_over_3.6_angstrom_from_the_semiconductors": 36, "structure_from_the_learned_potential": {"lattice_angstrom": [[4.718, 2.724, 0.0], [-6.291, 10.896, 0.0], [0.581, -5.655, 37.902]], "species": ["Sn", "Sn", "Sn", "Ir", "Ir", "Ir", "Ir", "Ir", "Sn", "Sn", "Ir", "Sn", "Al", "Al", "Al", "Al", "Al", "N", "Al", "Al", "N", "N", "N", "N", "N", "N", "N", "Al", "Ga", "Ga", "Ga", "Ga", "Ga", "Ga", "Ga", "N", "N", "N", "N", "N", "N", "N", "N", "Ga", "Al", "Al", "Al", "Al", "Al", "Al", "Al", "Al", "N", "N", "N", "N", "N", "N", "N", "N", "Ga", "Ga", "Ga", "Ga", "Ga", "Ga", "Ga", "Ga", "N", "N", "N", "N", "N", "N", "N", "N", "Al", "Al", "Al", "Al", "Al", "Al", "Al", "Al", "N", "N", "N", "N", "N", "N", "N", "N", "Ga", "Ga", "Ga", "Ga", "Ga", "Ga", "Ga", "Ga", "N", "N", "N", "N", "N", "N", "N", "N", "Al", "Al", "Al", "Al", "Al", "Al", "Al", "Al", "N", "N", "N", "N", "N", "N", "N", "N", "Ga", "Ga", "Ga", "Ga", "Ga", "Ga", "Ga", "Ga", "N", "N", "N", "N", "N", "N", "N", "N", "Al", "Al", "Al", "Al", "Al", "Al", "Al", "Al", "N", "N", "N", "N", "N", "N", "N", "N", "Sn", "Sn", "Sn", "Sn", "Sn", "Sn", "Ir", "Ir", "Ir", "Ir", "Ir", "Ir", "Sn", "Sn", "Sn", "Sn", "Sn", "Sn", "Ir", "Ir", "Ir", "Ir", "Ir", "Ir", "Sn", "Sn", "Sn", "Sn", "Sn", "Sn", "Ir", "Ir", "Ir", "Ir", "Ir", "Ir", "Sn", "Sn", "Sn"], "cartesian_positions_angstrom": [[0.418, 7.462, -14.423], [-1.666, 11.129, -14.38], [2.545, 3.845, -14.408], [0.316, 5.072, -13.169], [-1.717, 8.578, -13.193], [4.73, 2.705, -13.199], [2.585, 6.205, -13.001], [0.402, 9.97, -12.967], [-3.985, 9.784, -12.866], [0.227, 2.507, -12.859], [2.585, 1.456, -12.684], [-2.003, 6.072, -12.784], [0.07, 5.402, -10.588], [-1.575, 8.248, -10.598], [4.692, 2.702, -10.573], [0.017, 10.837, -10.501], [3.11, 5.487, -10.508], [-1.549, 6.367, -10.014], [1.656, 2.642, -10.408], [-3.173, 11.004, -10.41], [0.035, 3.604, -9.945], [-3.149, 9.119, -9.949], [-1.536, 11.791, -9.927], [3.157, 3.664, -9.931], [-0.014, 9.058, -9.865], [1.554, 6.357, -9.874], [-4.772, 11.77, -9.798], [-3.174, 5.438, -10.315], [0.007, 3.623, -7.943], [-3.148, 9.088, -7.944], [-1.564, 11.808, -7.929], [3.155, 3.635, -7.931], [-0.017, 9.084, -7.887], [1.571, 6.339, -7.892], [1.552, 0.894, -7.858], [-3.134, 5.453, -7.309], [1.577, 2.733, -7.281], [-3.134, 10.892, -7.28], [-1.586, 8.165, -7.291], [-1.564, 2.724, -7.286], [-4.712, 8.179, -7.284], [-0.01, 5.439, -7.294], [4.696, 2.71, -7.257], [-1.554, 6.366, -7.948], [0.002, 10.9, -5.374], [-3.139, 10.893, -5.373], [1.578, 8.174, -5.383], [-1.577, 8.169, -5.375], [3.15, 5.446, -5.374], [-0.003, 5.444, -5.376], [-0.006, -0.005, -5.36], [1.575, 2.729, -5.374], [-1.571, 11.799, -4.81], [-4.717, 11.803, -4.821], [0.0, 9.077, -4.829], [-3.145, 9.078, -4.816], [1.571, 6.356, -4.829], [-1.572, 6.354, -4.821], [3.143, 3.634, -4.81], [-0.001, 3.632, -4.817], [-1.573, 11.804, -2.846], [-4.718, 11.804, -2.846], [0.0, 9.08, -2.846], [-3.145, 9.08, -2.846], [1.573, 6.356, -2.846], [-1.573, 6.356, -2.846], [3.145, 3.632, -2.846], [0.0, 3.632, -2.846], [0.0, 10.896, -2.178], [-3.145, 10.896, -2.178], [1.573, 8.172, -2.178], [-1.573, 8.172, -2.178], [3.145, 5.448, -2.178], [0.0, 5.448, -2.178], [0.0, 0.0, -2.178], [1.573, 2.724, -2.178], [0.0, 10.896, -0.286], [-3.145, 10.896, -0.286], [1.573, 8.172, -0.286], [-1.573, 8.172, -0.286], [3.145, 5.448, -0.286], [0.0, 5.448, -0.286], [0.0, 0.0, -0.286], [1.573, 2.724, -0.286], [-1.573, 11.804, 0.286], [-4.718, 11.804, 0.286], [0.0, 9.08, 0.286], [-3.145, 9.08, 0.286], [1.573, 6.356, 0.286], [-1.573, 6.356, 0.286], [3.145, 3.632, 0.286], [0.0, 3.632, 0.286], [-1.573, 11.804, 2.252], [-4.718, 11.804, 2.252], [0.0, 9.08, 2.252], [-3.145, 9.08, 2.252], [1.573, 6.356, 2.252], [-1.573, 6.356, 2.252], [3.145, 3.632, 2.252], [0.0, 3.632, 2.252], [0.0, 10.896, 2.919], [-3.145, 10.896, 2.919], [1.573, 8.172, 2.919], [-1.573, 8.172, 2.919], [3.145, 5.448, 2.919], [0.0, 5.448, 2.919], [0.0, 0.0, 2.919], [1.573, 2.724, 2.919], [0.008, 10.9, 4.811], [-3.146, 10.903, 4.802], [1.577, 8.163, 4.806], [-1.567, 8.168, 4.802], [3.144, 5.446, 4.833], [0.002, 5.444, 4.817], [-0.006, 0.008, 4.806], [1.571, 2.727, 4.818], [-1.576, 11.816, 5.362], [-4.727, 11.808, 5.389], [0.009, 9.07, 5.36], [-3.13, 9.089, 5.36], [1.566, 6.353, 5.418], [-1.573, 6.346, 5.388], [3.14, 3.627, 5.419], [0.001, 3.632, 5.415], [-1.58, 11.826, 7.306], [0.014, 9.065, 7.305], [3.138, 3.608, 7.397], [-1.576, 6.346, 7.345], [-3.102, 9.106, 7.311], [1.548, 6.361, 7.396], [-0.001, 3.631, 7.388], [-4.729, 11.807, 7.347], [-4.702, 8.182, 7.854], [-3.144, 10.928, 7.979], [-1.546, 8.159, 7.976], [3.131, 5.44, 8.024], [1.556, 2.7, 8.084], [-0.03, 5.446, 8.082], [-1.556, 13.609, 8.067], [1.57, 8.193, 8.063], [-4.6, 8.24, 9.68], [-1.544, 2.74, 9.893], [-3.135, 10.863, 9.877], [-1.597, 8.198, 9.872], [1.517, 2.664, 10.0], [-0.082, 5.431, 9.997], [-6.228, 10.818, 9.975], [-3.182, 5.542, 9.969], [-3.121, 9.094, 10.327], [3.167, 3.579, 10.422], [1.536, 6.402, 10.414], [-0.02, 3.622, 10.556], [-4.678, 11.722, 10.644], [-0.059, 9.192, 10.436], [-1.504, 11.697, 10.439], [-1.626, 6.432, 10.64], [-0.944, 10.35, 12.022], [3.057, 3.776, 12.48], [1.641, 6.22, 12.472], [-2.055, 7.019, 12.94], [-4.379, 11.067, 12.948], [-0.07, 3.6, 13.583], [-4.342, 8.38, 14.098], [-2.177, 9.648, 14.107], [0.015, 6.142, 14.45], [2.172, 2.415, 14.468], [-2.326, 4.831, 14.532], [-0.118, 1.015, 14.53], [0.086, 8.71, 15.349], [-1.852, 12.068, 15.332], [2.279, 4.962, 15.64], [-3.221, 9.068, 16.59], [0.983, 1.859, 16.854], [-1.08, 5.445, 16.851], [-3.063, 11.545, 17.717], [1.11, 4.322, 17.968], [-1.003, 7.989, 17.745], [-5.445, 10.187, 17.674], [-1.252, 2.954, 17.921], [-3.367, 6.593, 17.704], [-0.828, 10.47, 18.852], [3.379, 3.12, 18.864], [1.225, 6.883, 18.892], [-4.301, 10.861, 20.044], [-0.109, 3.594, 20.241], [-2.21, 7.247, 20.073], [2.158, 2.464, 21.185], [0.041, 6.108, 21.173], [-2.078, 9.774, 21.131], [-0.209, 1.076, 21.213], [-2.336, 4.775, 21.277], [-4.409, 8.375, 21.246], [-1.937, 12.215, 22.318], [2.258, 4.959, 22.298], [0.122, 8.605, 22.25]]}, "structure_relaxed_in_r2scan": {"lattice_angstrom": [[4.718, 2.724, 0.0], [-6.291, 10.896, 0.0], [0.518, -5.724, 37.895]], "species": ["Sn", "Sn", "Sn", "Ir", "Ir", "Ir", "Ir", "Ir", "Sn", "Sn", "Ir", "Sn", "Al", "Al", "Al", "Al", "Al", "N", "Al", "Al", "N", "N", "N", "N", "N", "N", "N", "Al", "Ga", "Ga", "Ga", "Ga", "Ga", "Ga", "Ga", "N", "N", "N", "N", "N", "N", "N", "N", "Ga", "Al", "Al", "Al", "Al", "Al", "Al", "Al", "Al", "N", "N", "N", "N", "N", "N", "N", "N", "Ga", "Ga", "Ga", "Ga", "Ga", "Ga", "Ga", "Ga", "N", "N", "N", "N", "N", "N", "N", "N", "Al", "Al", "Al", "Al", "Al", "Al", "Al", "Al", "N", "N", "N", "N", "N", "N", "N", "N", "Ga", "Ga", "Ga", "Ga", "Ga", "Ga", "Ga", "Ga", "N", "N", "N", "N", "N", "N", "N", "N", "Al", "Al", "Al", "Al", "Al", "Al", "Al", "Al", "N", "N", "N", "N", "N", "N", "N", "N", "Ga", "Ga", "Ga", "Ga", "Ga", "Ga", "Ga", "Ga", "N", "N", "N", "N", "N", "N", "N", "N", "Al", "Al", "Al", "Al", "Al", "Al", "Al", "Al", "N", "N", "N", "N", "N", "N", "N", "N", "Sn", "Sn", "Sn", "Sn", "Sn", "Sn", "Ir", "Ir", "Ir", "Ir", "Ir", "Ir", "Sn", "Sn", "Sn", "Sn", "Sn", "Sn", "Ir", "Ir", "Ir", "Ir", "Ir", "Ir", "Sn", "Sn", "Sn", "Sn", "Sn", "Sn", "Ir", "Ir", "Ir", "Ir", "Ir", "Ir", "Sn", "Sn", "Sn"], "cartesian_positions_angstrom": [[0.491, 7.529, -14.366], [-1.632, 11.191, -14.337], [2.595, 3.88, -14.357], [0.378, 5.119, -13.174], [-1.662, 8.644, -13.18], [4.806, 2.77, -13.209], [2.642, 6.269, -13.028], [0.467, 10.027, -13.024], [-3.928, 9.837, -12.844], [0.28, 2.563, -12.834], [2.64, 1.51, -12.707], [-1.942, 6.13, -12.777], [0.079, 5.398, -10.61], [-1.575, 8.263, -10.614], [4.674, 2.697, -10.608], [0.013, 10.831, -10.538], [3.095, 5.49, -10.542], [-1.547, 6.37, -10.008], [1.663, 2.633, -10.403], [-3.179, 11.02, -10.411], [0.026, 3.598, -9.95], [-3.16, 9.119, -9.952], [-1.537, 11.789, -9.917], [3.151, 3.669, -9.918], [-0.011, 9.06, -9.858], [1.55, 6.358, -9.86], [-4.788, 11.763, -9.787], [-3.173, 5.434, -10.33], [0.003, 3.621, -7.964], [-3.153, 9.087, -7.966], [-1.563, 11.807, -7.945], [3.154, 3.638, -7.945], [-0.016, 9.085, -7.904], [1.569, 6.339, -7.905], [1.544, 0.89, -7.871], [-3.133, 5.455, -7.3], [1.573, 2.734, -7.276], [-3.136, 10.89, -7.275], [-1.588, 8.165, -7.288], [-1.565, 2.724, -7.275], [-4.713, 8.178, -7.275], [-0.013, 5.438, -7.288], [4.69, 2.707, -7.246], [-1.554, 6.366, -7.973], [0.001, 10.899, -5.378], [-3.141, 10.892, -5.379], [1.577, 8.174, -5.389], [-1.58, 8.168, -5.383], [3.148, 5.446, -5.378], [-0.007, 5.443, -5.383], [-0.01, -0.007, -5.363], [1.572, 2.728, -5.38], [-1.572, 11.798, -4.803], [-4.719, 11.803, -4.814], [-0.001, 9.076, -4.822], [-3.145, 9.077, -4.809], [1.569, 6.356, -4.821], [-1.574, 6.355, -4.813], [3.141, 3.634, -4.803], [-0.002, 3.633, -4.809], [-1.573, 11.804, -2.846], [-4.718, 11.804, -2.846], [0.0, 9.08, -2.846], [-3.145, 9.08, -2.846], [1.573, 6.356, -2.846], [-1.573, 6.356, -2.846], [3.145, 3.632, -2.846], [0.0, 3.632, -2.846], [0.0, 10.896, -2.178], [-3.145, 10.896, -2.178], [1.573, 8.172, -2.178], [-1.573, 8.172, -2.178], [3.145, 5.448, -2.178], [0.0, 5.448, -2.178], [0.0, 0.0, -2.178], [1.573, 2.724, -2.178], [0.0, 10.896, -0.286], [-3.145, 10.896, -0.286], [1.573, 8.172, -0.286], [-1.573, 8.172, -0.286], [3.145, 5.448, -0.286], [0.0, 5.448, -0.286], [0.0, 0.0, -0.286], [1.573, 2.724, -0.286], [-1.573, 11.804, 0.286], [-4.718, 11.804, 0.286], [0.0, 9.08, 0.286], [-3.145, 9.08, 0.286], [1.573, 6.356, 0.286], [-1.573, 6.356, 0.286], [3.145, 3.632, 0.286], [0.0, 3.632, 0.286], [-1.573, 11.804, 2.252], [-4.718, 11.804, 2.252], [0.0, 9.08, 2.252], [-3.145, 9.08, 2.252], [1.573, 6.356, 2.252], [-1.573, 6.356, 2.252], [3.145, 3.632, 2.252], [0.0, 3.632, 2.252], [0.0, 10.896, 2.919], [-3.145, 10.896, 2.919], [1.573, 8.172, 2.919], [-1.573, 8.172, 2.919], [3.145, 5.448, 2.919], [0.0, 5.448, 2.919], [0.0, 0.0, 2.919], [1.573, 2.724, 2.919], [0.006, 10.9, 4.816], [-3.148, 10.903, 4.806], [1.576, 8.163, 4.81], [-1.568, 8.167, 4.806], [3.141, 5.446, 4.838], [0.001, 5.444, 4.823], [-0.007, 0.008, 4.81], [1.569, 2.727, 4.823], [-1.576, 11.817, 5.355], [-4.727, 11.808, 5.383], [0.009, 9.072, 5.355], [-3.13, 9.09, 5.354], [1.566, 6.355, 5.415], [-1.574, 6.347, 5.382], [3.141, 3.627, 5.415], [-0.001, 3.632, 5.409], [-1.582, 11.826, 7.307], [0.014, 9.063, 7.306], [3.137, 3.608, 7.401], [-1.577, 6.346, 7.347], [-3.102, 9.107, 7.313], [1.547, 6.362, 7.401], [-0.002, 3.632, 7.388], [-4.73, 11.806, 7.348], [-4.703, 8.182, 7.842], [-3.143, 10.927, 7.965], [-1.546, 8.161, 7.964], [3.13, 5.44, 8.018], [1.555, 2.702, 8.066], [-0.029, 5.446, 8.066], [-1.558, 13.608, 8.056], [1.569, 8.193, 8.054], [-4.607, 8.238, 9.674], [-1.547, 2.74, 9.895], [-3.141, 10.865, 9.874], [-1.598, 8.195, 9.872], [1.512, 2.654, 9.99], [-0.092, 5.433, 9.99], [-6.222, 10.814, 9.975], [-3.183, 5.552, 9.972], [-3.126, 9.092, 10.309], [3.166, 3.57, 10.408], [1.529, 6.408, 10.406], [-0.02, 3.622, 10.536], [-4.679, 11.72, 10.618], [-0.064, 9.199, 10.432], [-1.503, 11.691, 10.432], [-1.628, 6.435, 10.616], [-0.927, 10.362, 12.029], [3.038, 3.768, 12.465], [1.638, 6.204, 12.463], [-2.068, 7.052, 13.005], [-4.364, 11.038, 13.017], [-0.067, 3.597, 13.557], [-4.34, 8.395, 14.11], [-2.162, 9.65, 14.113], [0.016, 6.14, 14.44], [2.182, 2.402, 14.453], [-2.336, 4.839, 14.494], [-0.132, 1.016, 14.496], [0.086, 8.712, 15.376], [-1.845, 12.07, 15.365], [2.295, 4.97, 15.636], [-3.228, 9.059, 16.629], [0.973, 1.833, 16.833], [-1.104, 5.438, 16.834], [-3.071, 11.537, 17.746], [1.099, 4.31, 17.926], [-1.006, 7.972, 17.771], [-5.454, 10.18, 17.724], [-1.256, 2.946, 17.927], [-3.378, 6.584, 17.74], [-0.851, 10.448, 18.879], [3.36, 3.122, 18.894], [1.216, 6.851, 18.908], [-4.274, 10.867, 20.079], [-0.073, 3.602, 20.239], [-2.199, 7.245, 20.097], [2.17, 2.46, 21.228], [0.042, 6.117, 21.233], [-2.056, 9.749, 21.204], [-0.193, 1.091, 21.259], [-2.308, 4.757, 21.268], [-4.403, 8.39, 21.249], [-1.929, 12.214, 22.32], [2.263, 4.957, 22.306], [0.172, 8.615, 22.262]]}}, {"contact_face": "(0001)", "contact_strains_percent": [4.3, 4.3], "area_angstrom2": 60.0, "formula": "Al35Ga28Ir21N63Sn26", "electron_barrier_eV": 1.48, "hole_barrier_eV": 2.7, "interface_energy_J_per_m2": 1.94, "rough_electron_barrier_at_the_opposite_face_eV": 1.28, "k_mesh": [4, 4, 1], "largest_force_eV_per_angstrom": 0.051, "relaxation_settled": true, "thickest_mixed_layer_angstrom": 0.0, "contact_atoms": 47, "contact_atoms_over_3.6_angstrom_from_the_semiconductors": 35, "structure_from_the_learned_potential": {"lattice_angstrom": [[6.291, 5.448, 0.0], [-7.864, 2.724, 0.0], [3.214, -0.743, 39.531]], "species": ["Sn", "Sn", "Sn", "Sn", "Ir", "Ir", "Ir", "Ir", "Sn", "Sn", "Sn", "Sn", "Ir", "Al", "Al", "Al", "N", "N", "N", "Al", "N", "N", "N", "Al", "Al", "Al", "N", "Ga", "Ga", "Ga", "N", "N", "N", "Ga", "N", "Ga", "Ga", "Ga", "N", "N", "N", "Al", "Al", "Al", "Al", "Al", "Al", "Al", "N", "N", "N", "N", "N", "N", "N", "Ga", "Ga", "Ga", "Ga", "Ga", "Ga", "Ga", "N", "N", "N", "N", "N", "N", "N", "Al", "Al", "Al", "Al", "Al", "Al", "Al", "N", "N", "N", "N", "N", "N", "N", "Ga", "Ga", "Ga", "Ga", "Ga", "Ga", "Ga", "N", "N", "N", "N", "N", "N", "N", "Al", "Al", "Al", "Al", "Al", "Al", "Al", "N", "N", "N", "N", "N", "N", "N", "Ga", "Ga", "Ga", "Ga", "Ga", "Ga", "Ga", "N", "N", "N", "N", "N", "N", "N", "Al", "Al", "Al", "Al", "Al", "Al", "Al", "N", "N", "N", "N", "N", "N", "N", "Ir", "Sn", "Sn", "Sn", "Sn", "Sn", "Sn", "Ir", "Ir", "Ir", "Sn", "Sn", "Sn", "Sn", "Ir", "Ir", "Ir", "Ir", "Sn", "Sn", "Sn", "Sn", "Ir", "Ir", "Ir", "Ir", "Sn", "Sn", "Sn", "Sn", "Ir", "Ir", "Ir", "Ir"], "cartesian_positions_angstrom": [[-0.071, 3.48, -15.942], [3.013, 6.208, -15.764], [-0.837, 7.591, -15.803], [-3.96, 4.774, -15.768], [4.646, 4.42, -14.442], [-2.213, 2.876, -14.326], [0.506, 5.691, -14.325], [1.466, 1.778, -14.426], [-4.764, 2.577, -13.348], [-1.959, 5.27, -13.111], [2.382, 4.041, -13.322], [-0.674, 0.963, -13.043], [-0.046, 3.517, -12.587], [1.445, 2.784, -10.527], [-1.454, 2.784, -10.508], [0.005, 5.298, -10.553], [3.143, 3.593, -9.975], [-1.568, 0.944, -9.888], [-1.535, 6.364, -9.97], [-4.714, 2.711, -10.531], [-3.118, 3.608, -9.983], [-6.282, 3.66, -9.986], [1.532, 6.332, -9.968], [3.147, 5.448, -9.973], [-3.115, 5.437, -10.464], [-1.576, 8.196, -10.461], [0.004, 3.639, -9.65], [-6.285, 3.643, -7.964], [-3.128, 3.609, -7.963], [1.5, 6.379, -7.919], [3.133, 5.436, -7.423], [-3.128, 5.429, -7.315], [6.311, 5.443, -7.299], [0.004, 3.643, -7.768], [-4.715, 2.737, -7.315], [-1.524, 0.949, -7.875], [3.137, 3.553, -7.899], [-1.566, 6.355, -7.946], [-1.594, 2.728, -7.228], [-0.02, 5.478, -7.23], [1.584, 2.694, -7.237], [-4.714, 2.728, -5.386], [-3.137, 5.443, -5.379], [-1.587, 2.725, -5.339], [-0.003, 5.462, -5.338], [0.009, -0.005, -5.377], [1.577, 2.706, -5.342], [3.142, 5.444, -5.417], [-6.288, 3.617, -4.815], [3.149, 3.636, -4.845], [-3.154, 3.638, -4.816], [-1.579, 6.36, -4.815], [-1.578, 0.895, -4.843], [-0.0, 3.631, -4.818], [1.587, 6.357, -4.84], [-6.291, 3.632, -2.846], [3.145, 3.632, -2.846], [-3.145, 3.632, -2.846], [-1.573, 6.356, -2.846], [-1.573, 0.908, -2.846], [0.0, 3.632, -2.846], [1.573, 6.356, -2.846], [-4.718, 2.724, -2.178], [-3.145, 5.448, -2.178], [-1.573, 2.724, -2.178], [0.0, 5.448, -2.178], [0.0, 0.0, -2.178], [1.573, 2.724, -2.178], [3.145, 5.448, -2.178], [-4.718, 2.724, -0.286], [-3.145, 5.448, -0.286], [-1.573, 2.724, -0.286], [0.0, 5.448, -0.286], [0.0, 0.0, -0.286], [1.573, 2.724, -0.286], [3.145, 5.448, -0.286], [-6.291, 3.632, 0.286], [3.145, 3.632, 0.286], [-3.145, 3.632, 0.286], [-1.573, 6.356, 0.286], [-1.573, 0.908, 0.286], [0.0, 3.632, 0.286], [1.573, 6.356, 0.286], [-6.291, 3.632, 2.252], [3.145, 3.632, 2.252], [-3.145, 3.632, 2.252], [-1.573, 6.356, 2.252], [-1.573, 0.908, 2.252], [0.0, 3.632, 2.252], [1.573, 6.356, 2.252], [-4.718, 2.724, 2.919], [-3.145, 5.448, 2.919], [-1.573, 2.724, 2.919], [0.0, 5.448, 2.919], [0.0, 0.0, 2.919], [1.573, 2.724, 2.919], [3.145, 5.448, 2.919], [-4.717, 2.723, 4.807], [-3.146, 5.449, 4.807], [-1.57, 2.725, 4.807], [0.002, 5.448, 4.806], [0.001, 0.001, 4.809], [1.574, 2.726, 4.806], [3.146, 5.448, 4.806], [-6.289, 3.634, 5.389], [3.143, 3.632, 5.395], [-3.145, 3.632, 5.383], [-1.572, 6.353, 5.389], [-1.575, 0.908, 5.389], [0.002, 3.635, 5.395], [1.574, 6.353, 5.395], [-3.145, 3.634, 7.331], [-1.575, 6.353, 7.341], [-1.575, 0.914, 7.341], [-6.285, 3.634, 7.341], [1.583, 6.349, 7.35], [3.134, 3.629, 7.35], [0.002, 3.645, 7.35], [-0.0, 0.001, 7.992], [-4.712, 2.718, 8.011], [-3.155, 5.448, 8.011], [-1.569, 2.734, 8.012], [1.557, 2.72, 8.049], [0.003, 5.465, 8.049], [3.157, 5.438, 8.048], [0.001, 0.001, 9.855], [-4.676, 2.704, 9.886], [-1.573, 2.773, 9.887], [-3.184, 5.426, 9.886], [0.014, 5.487, 9.935], [1.536, 2.718, 9.936], [3.172, 5.42, 9.935], [-3.145, 3.634, 10.453], [-6.286, 3.568, 10.46], [-1.519, 0.945, 10.461], [-1.631, 6.386, 10.462], [1.633, 6.339, 10.528], [-0.013, 3.695, 10.53], [3.1, 3.59, 10.53], [-3.143, 3.634, 12.599], [-6.027, 3.171, 12.583], [-1.301, 1.367, 12.584], [-2.103, 6.358, 12.585], [2.158, 6.484, 12.701], [2.963, 3.069, 12.705], [-0.395, 4.074, 12.705], [3.965, 4.99, 14.129], [0.773, 2.247, 14.129], [-0.006, 6.382, 14.121], [1.578, 4.538, 15.6], [-5.478, 3.175, 15.728], [-2.364, 5.886, 15.729], [-1.577, 1.831, 15.73], [0.803, 2.29, 16.892], [-3.138, 3.63, 16.876], [3.908, 4.99, 16.893], [0.019, 6.33, 16.879], [-4.734, 5.471, 18.331], [-0.743, 4.084, 18.34], [-1.575, 8.172, 18.287], [2.35, 6.784, 18.338], [0.804, 2.248, 19.67], [-3.139, 3.64, 19.58], [3.934, 4.987, 19.669], [-0.01, 6.367, 19.637], [-5.483, 3.157, 21.032], [-1.572, 1.82, 20.974], [-2.351, 5.91, 21.026], [1.553, 4.541, 21.027], [0.752, 2.242, 22.427], [-3.1, 3.614, 22.374], [3.931, 5.036, 22.431], [-0.002, 6.349, 22.413]]}, "structure_relaxed_in_r2scan": {"lattice_angstrom": [[6.291, 5.448, 0.0], [-7.864, 2.724, 0.0], [3.099, -0.933, 39.193]], "species": ["Sn", "Sn", "Sn", "Sn", "Ir", "Ir", "Ir", "Ir", "Sn", "Sn", "Sn", "Sn", "Ir", "Al", "Al", "Al", "N", "N", "N", "Al", "N", "N", "N", "Al", "Al", "Al", "N", "Ga", "Ga", "Ga", "N", "N", "N", "Ga", "N", "Ga", "Ga", "Ga", "N", "N", "N", "Al", "Al", "Al", "Al", "Al", "Al", "Al", "N", "N", "N", "N", "N", "N", "N", "Ga", "Ga", "Ga", "Ga", "Ga", "Ga", "Ga", "N", "N", "N", "N", "N", "N", "N", "Al", "Al", "Al", "Al", "Al", "Al", "Al", "N", "N", "N", "N", "N", "N", "N", "Ga", "Ga", "Ga", "Ga", "Ga", "Ga", "Ga", "N", "N", "N", "N", "N", "N", "N", "Al", "Al", "Al", "Al", "Al", "Al", "Al", "N", "N", "N", "N", "N", "N", "N", "Ga", "Ga", "Ga", "Ga", "Ga", "Ga", "Ga", "N", "N", "N", "N", "N", "N", "N", "Al", "Al", "Al", "Al", "Al", "Al", "Al", "N", "N", "N", "N", "N", "N", "N", "Ir", "Sn", "Sn", "Sn", "Sn", "Sn", "Sn", "Ir", "Ir", "Ir", "Sn", "Sn", "Sn", "Sn", "Ir", "Ir", "Ir", "Ir", "Sn", "Sn", "Sn", "Sn", "Ir", "Ir", "Ir", "Ir", "Sn", "Sn", "Sn", "Sn", "Ir", "Ir", "Ir", "Ir"], "cartesian_positions_angstrom": [[-0.015, 3.638, -15.738], [3.076, 6.355, -15.664], [-0.732, 7.82, -15.653], [-3.828, 4.899, -15.634], [4.734, 4.559, -14.352], [-2.2, 2.911, -14.163], [0.452, 5.913, -14.152], [1.735, 2.074, -14.194], [-4.718, 2.721, -13.25], [-2.04, 5.316, -12.989], [2.459, 4.515, -13.037], [-0.444, 1.055, -13.011], [-0.001, 3.636, -12.623], [1.455, 2.786, -10.542], [-1.462, 2.801, -10.544], [0.006, 5.32, -10.547], [3.139, 3.601, -9.955], [-1.6, 0.935, -9.948], [-1.535, 6.373, -9.943], [-4.716, 2.725, -10.468], [-3.117, 3.614, -9.946], [-6.285, 3.668, -9.948], [1.544, 6.343, -9.949], [3.126, 5.438, -10.478], [-3.119, 5.441, -10.481], [-1.574, 8.2, -10.478], [0.001, 3.636, -9.662], [-6.289, 3.654, -7.96], [-3.127, 3.624, -7.96], [1.556, 6.347, -7.96], [3.139, 5.439, -7.307], [-3.132, 5.45, -7.307], [6.286, 5.463, -7.306], [0.0, 3.635, -7.796], [-4.717, 2.725, -7.309], [-1.586, 0.925, -7.959], [3.141, 3.616, -7.96], [-1.551, 6.364, -7.958], [-1.597, 2.709, -7.236], [-0.0, 5.48, -7.234], [1.601, 2.713, -7.238], [-4.717, 2.726, -5.399], [-3.142, 5.451, -5.397], [-1.586, 2.719, -5.358], [0.001, 5.464, -5.358], [-0.002, 0.004, -5.396], [1.587, 2.717, -5.359], [3.146, 5.446, -5.396], [-6.29, 3.624, -4.809], [3.154, 3.636, -4.81], [-3.153, 3.639, -4.809], [-1.578, 6.363, -4.809], [-1.574, 0.902, -4.809], [0.001, 3.633, -4.807], [1.582, 6.362, -4.81], [-6.291, 3.632, -2.846], [3.145, 3.632, -2.846], [-3.145, 3.632, -2.846], [-1.573, 6.356, -2.846], [-1.573, 0.908, -2.846], [0.0, 3.632, -2.846], [1.573, 6.356, -2.846], [-4.718, 2.724, -2.178], [-3.145, 5.448, -2.178], [-1.573, 2.724, -2.178], [0.0, 5.448, -2.178], [0.0, 0.0, -2.178], [1.573, 2.724, -2.178], [3.145, 5.448, -2.178], [-4.718, 2.724, -0.286], [-3.145, 5.448, -0.286], [-1.573, 2.724, -0.286], [0.0, 5.448, -0.286], [0.0, 0.0, -0.286], [1.573, 2.724, -0.286], [3.145, 5.448, -0.286], [-6.291, 3.632, 0.286], [3.145, 3.632, 0.286], [-3.145, 3.632, 0.286], [-1.573, 6.356, 0.286], [-1.573, 0.908, 0.286], [0.0, 3.632, 0.286], [1.573, 6.356, 0.286], [-6.291, 3.632, 2.252], [3.145, 3.632, 2.252], [-3.145, 3.632, 2.252], [-1.573, 6.356, 2.252], [-1.573, 0.908, 2.252], [0.0, 3.632, 2.252], [1.573, 6.356, 2.252], [-4.718, 2.724, 2.919], [-3.145, 5.448, 2.919], [-1.573, 2.724, 2.919], [0.0, 5.448, 2.919], [0.0, 0.0, 2.919], [1.573, 2.724, 2.919], [3.145, 5.448, 2.919], [-4.718, 2.722, 4.813], [-3.147, 5.448, 4.813], [-1.571, 2.725, 4.813], [0.001, 5.448, 4.813], [-0.0, -0.0, 4.815], [1.572, 2.724, 4.813], [3.145, 5.446, 4.813], [-6.29, 3.633, 5.384], [3.141, 3.631, 5.391], [-3.146, 3.632, 5.378], [-1.572, 6.354, 5.384], [-1.575, 0.908, 5.384], [0.002, 3.635, 5.391], [1.575, 6.352, 5.392], [-3.146, 3.631, 7.336], [-1.577, 6.352, 7.347], [-1.574, 0.912, 7.347], [-6.287, 3.629, 7.347], [1.583, 6.348, 7.357], [3.133, 3.626, 7.356], [0.001, 3.644, 7.356], [-0.001, -0.001, 7.985], [-4.711, 2.717, 7.998], [-3.155, 5.444, 7.997], [-1.571, 2.732, 7.997], [1.556, 2.716, 8.03], [0.001, 5.465, 8.032], [3.159, 5.436, 8.032], [-0.0, -0.001, 9.866], [-4.682, 2.7, 9.892], [-1.571, 2.767, 9.89], [-3.186, 5.426, 9.89], [0.012, 5.484, 9.936], [1.533, 2.715, 9.934], [3.17, 5.415, 9.936], [-3.145, 3.631, 10.425], [-6.284, 3.568, 10.452], [-1.524, 0.946, 10.451], [-1.634, 6.38, 10.452], [1.632, 6.339, 10.505], [-0.016, 3.69, 10.503], [3.1, 3.584, 10.504], [-3.139, 3.631, 12.556], [-6.025, 3.16, 12.603], [-1.305, 1.374, 12.595], [-2.117, 6.349, 12.595], [2.154, 6.469, 12.701], [2.944, 3.059, 12.708], [-0.392, 4.078, 12.703], [3.941, 4.985, 14.069], [0.762, 2.254, 14.09], [-0.006, 6.36, 14.08], [1.561, 4.521, 15.516], [-5.544, 3.139, 15.718], [-2.425, 5.89, 15.688], [-1.614, 1.789, 15.688], [0.77, 2.291, 16.812], [-3.175, 3.609, 16.755], [3.845, 4.974, 16.855], [-0.025, 6.274, 16.804], [-4.751, 5.437, 18.229], [-0.796, 4.052, 18.227], [-1.606, 8.152, 18.173], [2.337, 6.795, 18.25], [0.758, 2.213, 19.55], [-3.182, 3.637, 19.495], [3.901, 4.975, 19.582], [-0.05, 6.353, 19.499], [-5.532, 3.112, 20.891], [-1.655, 1.807, 20.853], [-2.396, 5.895, 20.88], [1.485, 4.52, 20.858], [0.725, 2.207, 22.228], [-3.16, 3.629, 22.263], [3.856, 4.989, 22.284], [-0.047, 6.304, 22.241]]}}], "notes_on_the_results": {"notes": ["the search could add or remove atoms at the chemical potentials given, as if from a reservoir, and the interface energy includes what that gained; had the two crystals been their only source, with pure elements left over or the alloy's proportions shifted, the same cells would give 2.16 J/m², or less if those elements reacted in turn"]}, "run_times": ["structure search with the learned potential PET-MAD, 2 runs (173 to 195 atoms): 988 to 1,050 s each on 16 vCPUs (AMD EPYC).", "r²SCAN relaxation in our DFT code, 2 runs (173 to 195 atoms): 491 to 617 s each on 16 vCPUs (AMD EPYC).", "r²SCAN single point in our DFT code (195 atoms): 1,517 s on 16 vCPUs (Intel Xeon).", "r²SCAN single point in our DFT code (173 atoms): 288 s on 16 vCPUs (Intel Xeon)."]}